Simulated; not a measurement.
{"formula": "RuCuAl2", "space_group": "P4/mmm", "property": "plasma frequency and Fermi velocity", "method": {"name": "r²SCAN", "program": "The DFT code and BoltzTraP2 26.3.1", "known_error": "In our tests on 28 metals, its plasma frequencies missed the measured ones by 13% in the median and were mostly too high, most of all in the magnets Fe and FeSn, at 1.7 and 2.6 times the measured."}, "notes": ["BoltzTraP2 interpolated the bands from 336 irreducible k-points. The sums over the Fermi surface are at 300 K, without spin–orbit coupling. The plasma frequency is Drude's, unscreened. All electrons are taken to have one mean free path λ, which isn't calculated. Correlations that make electrons heavier are left out."], "values": {"plasma_frequency_eV": 6.02, "rms_fermi_velocity_1e5_m_per_s": 7.24, "resistivity_times_mean_free_path_1e-16_ohm_m2": 10.1, "lowest_plasma_frequency_eV": 5.35, "highest_plasma_frequency_eV": 6.33, "resistivity_times_mean_free_path_along_best_axis_1e-16_ohm_m2": 9.16, "resistivity_times_mean_free_path_along_worst_axis_1e-16_ohm_m2": 12.7}, "structure": {"cell": {"a": 4.152, "c": 3.023}, "sites": [["Ru", "1a", 0, 0, 0], ["Cu", "1c", 0.5, 0.5, 0], ["Al", "2e", 0, 0.5, 0.5]], "relaxed_in": "r²SCAN", "starting_structure": "a calculated one from the Alexandria database"}, "ground_state": {"method": "r²SCAN", "program": "dft", "energy_above_hull_meV_per_atom": 35, "magnetic_order": "none"}, "notes_on_the_results": {"notes": ["The plasma frequency is 6.33 eV in the ab plane and 5.35 along c, with a root mean square of 6.02. On their own k-mesh, these sums have 0.34 states per eV and atom at the Fermi level.", "The resistivity times λ is 9.16 × 10⁻¹⁶ Ω m² in the ab plane and 12.7 along c, with a harmonic mean of 10.1."]}, "run_times": {"this_property": ["r²SCAN single point with band energies, 3 runs (4 atoms, 800 k-points): from 9 s (bands at 150 k-points) to 11 s (bands at 336 k-points) on 4 vCPUs (Intel Xeon), summing to 29 s.", "BoltzTraP2, band interpolation and Boltzmann transport, 2 runs (4 atoms, 3 bands): 8 s (150 irreducible k-points) and 9 s (336 irreducible k-points) on 4 vCPUs (AMD EPYC).", "Together these used 3.1 vCPU-minutes."]}}